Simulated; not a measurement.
{"formula": "YCr2Si2", "space_group": "I4/mmm", "property": "relaxed structure and formation energy", "method": {"name": "r²SCAN", "program": "dft", "known_error": "On magnetic metals in our tests, it missed measured formation enthalpies by 0.08 eV per atom and volumes by 2% on average. Its competing phases and elements may have used one too. Put on one zero, their energies agreed within 0.13 meV per atom in nine of ten, but about one magnetic run in fifty ended in another state."}, "notes": ["A learned potential took the relaxation's first steps, and DFT finished it. No distortion of lower symmetry was looked for, except any that an order of spins or orbitals brings, so the crystal may be unstable against one.", "The hull is built from a list of measured and predicted phases of these elements, in the same method. Most of those were relaxed by a learned potential and then loosely by DFT, which in a few left the potential's cell as it was.", "In our tests the cohesive energies of 22 transition metals missed by 0.4 eV per atom on average, and a compound carries its elements' errors in proportion.", "The states at the Fermi level are averaged over about 0.1 eV.", "Our list of phases has no other structure of this formula, so none was compared.", "r²SCAN puts the magnetic metals Cr, Fe and Co too low in energy beside many of their compounds, so one that has been made can seem unstable, most of all where that element is among its competing phases. In our tests, the formation energies of CoSb, Co₂P, Zr₂Co, HfCo₂, FeGe, FeSi and Cr₃Si lay about 0.1 to 0.2 eV per atom above measured ones, but those of Pt's alloys with Cr or Fe (CrPt₃, FePt, FePt₃ and Fe₃Pt) lay about as far below.", "r²SCAN can give a metal moments that are too large, or that the real one lacks, and can choose the wrong order.", "r²SCAN's large moments on Cr made several metals' volumes over 5% too large in our tests."], "values": {"formation_energy_eV_per_atom": -0.567, "energy_above_hull_meV_per_atom": 0, "cohesive_energy_eV_per_atom": 4.65, "band_gap_eV": 0.0, "states_at_fermi_level_per_eV_per_atom": 0.43, "unenhanced_sommerfeld_coefficient_mJ_per_K2_per_mol_of_atoms": 1.02, "density_g_per_cm3": 4.88, "volume_Å3_per_atom": 16.96, "magnetic_order": "antiferromagnetic", "kind_of_order_is_decided_in_this_method": true, "net_moment_μB_per_formula_unit": 0.0, "dimensions_of_bonding": 3, "is_polar": false, "nearest_neighbours_Å": {"Si–Si": 2.39, "Cr–Si": 2.48, "Y–Si": 3.06}, "neighbours": {"Y": "8 Si at 3.06 Å and 8 Cr at 3.33 Å", "Cr": "4 Si at 2.48 Å, 4 Cr at 2.82 Å and 4 Y at 3.33 Å", "Si": "1 Si at 2.39 Å, 4 Cr at 2.48 Å and 4 Y at 3.06 Å"}, "shortest_distances_of_other_pairs_Å": {"Y–Y": 3.98}, "lowest_mixture_of_other_formulas": [{"formula": "Cr5Si3", "space_group": "P6_3/mcm", "share_of_atoms": 0.4, "formation_energy_eV_per_atom": -0.216, "structure_is_by_analogy": true}, {"formula": "YSi", "space_group": "Cmcm", "share_of_atoms": 0.4, "formation_energy_eV_per_atom": -0.9, "structure_is_from": "the Materials Project"}, {"formula": "Cr3Si", "space_group": "Pm-3n", "share_of_atoms": 0.2, "formation_energy_eV_per_atom": -0.161, "structure_is_from": "the Materials Project"}], "energy_above_that_mixture_meV_per_atom": -89}, "structure": {"cell": {"a": 3.981, "c": 10.702}, "sites": [["Y", "2a", 0, 0, 0], ["Cr", "4d", 0, 0.5, 0.25], ["Si", "4e", 0, 0, 0.3886]], "relaxed_in": "r²SCAN", "before_relaxation": {"source": "a calculated one from the Materials Project", "space_group": "I4/mmm", "cell": {"a": 3.854, "c": 10.706}, "sites": [["Y", "2a", 0, 0, 0], ["Cr", "4d", 0, 0.5, 0.25], ["Si", "4e", 0, 0, 0.3844]]}}, "notes_on_the_results": {"notes": ["The formation energy is relative to hcp Y (ferromagnetic in r²SCAN, unlike the real metal; the moments lower it by about 40 meV per atom), antiferromagnetic bcc Cr and diamond Si.", "The Cr₅Si₃ in the mixture lies 29 meV per atom below a measured form, which is in space group I4/mcm (COD 1527284).", "The relaxed crystal is itself among the listed phases, one from the Materials Project, and the Materials Project or the COD lists a sample in its space group."]}, "run_times": {"relaxation_and_ground_state": ["r²SCAN single point, 11 runs: from 5 s (5 atoms, 512 k-points, light settings) to 19 s (5 atoms, 972 k-points, spin-polarised) on 4 vCPUs (AMD EPYC), summing to 2.0 min.", "r²SCAN single point, 2 runs (10 atoms, 288 k-points, spin-polarised, light settings): 8 to 9 s each on 16 vCPUs (AMD EPYC).", "r²SCAN relaxation (5 atoms, 512 k-points, spin-polarised, 10 steps): 25 s on 4 vCPUs (AMD EPYC).", "r²SCAN relaxation, 2 runs (spin-polarised, 6 steps): 9 s (10 atoms, 240 k-points) and 10 s (5 atoms, 512 k-points) on 16 vCPUs (AMD EPYC).", "r²SCAN single point with band energies (5 atoms, 972 k-points, bands at 210 k-points, spin-polarised): 11 s on 16 vCPUs (AMD EPYC).", "Together these used 22 vCPU-minutes."]}}